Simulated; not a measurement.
{"formula": "PbAlO(BO3)", "space_group": "Pnma", "property": "the elastic constants, and the bulk, shear and Young's moduli", "method": {"name": "small strains, starting from the crystal as relaxed in rVV10", "program": "VASP 6.6.1", "run_in": "rVV10", "as_run": ["VASP strained the relaxed crystal, in rVV10."], "by_quantity": ["bulk modulus: rVV10, Hill's mean"], "in_general": "The cell is strained slightly along each independent direction, its atoms are relaxed, and the elastic constants are read from the stresses, in the ground state's own method and magnetic order. The moduli are Hill's means for a dense polycrystal at 0 K. They say how a perfect crystal gives at first, and nothing of when it yields or breaks. Our DFT code, VASP or ABINIT gives the forces and stresses, and our own scripts fit the constants to them. Outside our DFT code they also relax the atoms, and they correct VASP's stress for its cutoff."}, "notes": ["VASP strained the relaxed crystal, in rVV10."], "caution": "Some of these results are doubtful; see the notes after them.", "values": {"bulk_modulus_in_GPa": 86, "shear_modulus_in_GPa": 49, "Young's_modulus_in_GPa": 123}, "structure": {"cell": {"a": 6.825, "b": 5.821, "c": 8.312}, "sites": [["Pb", "4c", 0.0416, 0.25, 0.3601], ["Al", "4a", 0, 0, 0], ["B", "4c", 0.2719, 0.25, 0.7566], ["O", "4c", 0.1732, 0.25, 0.9031], ["O", "4c", 0.396, 0.25, 0.3944], ["O", "8d", 0.1766, 0.5438, 0.1833]], "relaxed_in": "rVV10", "starting_structure": "a measured one from the Crystallography Open Database"}, "notes_on_the_results": {"notes": ["Elastic constants in GPa (atoms relaxed under strains of about 1%, x along a and y in the plane of a and b): C₁₁ = 90.0, C₁₂ = 36.4, C₁₃ = 89.0, C₂₂ = 223, C₂₃ = 68.6, C₃₃ = 156, C₄₄ = 83.9, C₅₅ = 68.0, C₆₆ = 51.6.", "A polycrystal, by Hill's mean: bulk modulus 86.3 GPa, shear modulus 48.6 GPa, Young's modulus 123 GPa, Poisson's ratio 0.26. The crystal is so anisotropic that the mean is only a rough guide, since Reuss's and Voigt's bounds put the shear modulus between 38.2 and 59.0 GPa."]}, "run_times": {"this_calculation": ["The learned potential PET-OMat, finite-difference Hessian to precondition DFT's relaxation, 7 runs (28 atoms): 9 to 17 s each on 4 vCPUs (Intel Xeon), summing to 96 s.", "VASP, rVV10 relaxation in a fixed cell for the elastic constants, 7 runs (28 atoms, 72 k-points): from 3.8 min (2 steps) to 13 min (5 steps) on 32 vCPUs, summing to 63 min.", "Together these used 34 vCPU-hours."]}}